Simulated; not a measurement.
{"formula": "Sc3S4", "space_group": "C2/m", "property": "dilute substitutional solute", "of": {"solute": "Zr", "on_the_site_of": "Sc"}, "method": {"name": "r²SCAN supercell, relaxed in a fixed cell and corrected for its strain", "program": "dft", "known_error": "In pure non-magnetic metals, plain r²SCAN missed 22 measured heats of solution by 0.13 eV on average and up to 0.5, 32 changes of volume by 0.6 Å³ and up to 3.8, with transition metals' the worst, and 18 bindings with a vacancy by 0.07 eV and up to 0.2, and all three heats at saturation were 0.3 to 0.7 eV too high; no compound was checked."}, "notes": ["One atom of Zr took the place of one of Sc in a supercell of 56 atoms that repeats every 9.8 Å, and the atoms were relaxed in the fixed cell. Each of two unlike sites was calculated.", "An element's sites are numbered in the order in which the structure lists them."], "structure": {"cell": {"a": 12.216, "b": 3.68, "c": 6.402, "beta": 101.36}, "sites": [["Sc", "2a", 0, 0, 0], ["Sc", "4i", 0.245, 0, 0.742], ["S", "4i", 0.1302, 0, 0.3652], ["S", "4i", 0.3754, 0, 0.1214]], "relaxed_in": "r²SCAN", "starting_structure": "a guess, made by putting other elements into another crystal's structure, and relaxing or resizing it with learned potentials"}, "values": {"replaces": "Sc", "site": ["Sc", "4i", 0.245, 0, 0.742], "heat_of_solution_from_its_element_eV": -1.63, "chemical_potential_of_the_replaced_atom_for_that_heat_from_its_element_eV": -2.62, "heat_of_solution_at_saturation_eV": 0.17, "change_of_volume_Å3_per_solute_atom": -1.0}, "ground_state": {"method": "r²SCAN", "program": "dft", "energy_above_hull_meV_per_atom": 0, "magnetic_order": "none"}, "notes_on_the_results": {"notes": ["Its heat of solution on Sc2 is −1.63 eV, counted from ω-Zr (space group P6/mmm, lower in r²SCAN than its usual form), so dissolving it gives off heat. That is for the growth of the host that favours the solute most, with a chemical potential, counted from the element at 0 K, of −2.62 eV for Sc, in equilibrium with solid Sc₂S₃ from the Materials Project. The heat would be −1.62 eV on Sc1. At saturation the heat on Sc2 is 0.17 eV, with chemical potentials, counted from the elements at 0 K, of −1.80 eV for Zr and −2.62 eV for Sc, in equilibrium with solid Sc₂S₃ from the Materials Project and solid ZrS (structure by analogy). That heat depends on how stable solid ZrS really is, for which only a predicted structure was used. The higher the heat at saturation, the less dissolves there. The other elements' sites weren't calculated, and may be cheaper.", "With the Zr on Sc2, relaxing moves the nearest atoms: 6 S by 0.02 Å outwards on average. The Zr ends 0.05 Å off the site, and as nearest neighbours has 6 S at 2.57 to 2.65 Å. By the cell's stress and the host's bulk modulus, each atom of Zr would shrink the crystal by 1.0 Å³, or 5% of a mean atom's volume. The Zr has next to no moment.", "On Sc1 the Zr would change the volume by −1.0 Å³, and has 6 S at 2.56 to 2.62 Å.", "No site between the atoms was calculated. Each cell was relaxed again after the Zr had been pushed 0.3 Å off its place, so that no symmetry could hold it. That gained no more than 0.02 eV. A lower form may still have been missed. Zero-point motion and the entropy of vibrations are left out."]}, "run_times": {"this_property": ["Choice of a supercell: 3 s on 16 vCPUs (AMD EPYC).", "r²SCAN single point, 7 runs: from 15 s (7 atoms, 1,176 k-points) to 2.1 min (56 atoms, 147 k-points) on 16 vCPUs, summing to 5.8 min.", "r²SCAN relaxation in a fixed cell, 6 runs (56 atoms, 18 k-points): from 12 s (4 steps) to 82 s (6 steps) on 16 vCPUs, summing to 3.7 min.", "Together these used 2.5 vCPU-hours.", "Its runs, timed or not, include those on the perfect crystal, but not any shared ones behind its elements' energies and its competing phases."]}}